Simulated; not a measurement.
{"formula": "PtAs2", "space_group": "Pa-3", "property": "point defect", "of": {"defect": "Ge on As's site"}, "method": {"name": "DD-RSH-CAM supercell at one k-point, with the atoms held where r²SCAN left them after a search in PBEsol, and corrected for its size", "program": "VASP 6.6.1, with our DFT code for the band gap and the permittivities, and pydefect 0.10.1 for the correction", "known_error": "Four deep acceptors' levels were 0.4 to 1.2 eV deeper than measured."}, "notes": ["Charges from +1 to −1 were calculated, in a supercell of 48 atoms whose images lie 10.4 Å apart. There, at one mean-value k-point, away from Γ, VASP relaxed eight defect structures with PBEsol, and then, with r²SCAN, the best at each charge that the defect held. A relaxation stops, often at its first step in the second functional, once it is predicted to gain under 4 meV more in the first or 8 meV in the second, and that gain is counted. One that runs out of steps may have up to 50 meV left. The size correction (after Kumagai and Oba) uses a static permittivity of 27.", "This method can miss carriers that trap themselves on low-spin Co in its oxides, so it may miss one on Pt here, and a shallow level may in truth be deep.", "Only the nearest neighbours are listed, so longer bonds may be left out.", "A shallow level's depth isn't the hybrid's own, since the model takes its mass and permittivity from the study in r²SCAN."], "caution": "Some of these results are doubtful; see the notes after them.", "structure": {"cell": {"a": 6.009}, "sites": [["Pt", "4a", 0, 0, 0], ["As", "8c", 0.384, 0.384, 0.384]], "relaxed_in": "r²SCAN", "starting_structure": "a measured one from the Crystallography Open Database"}, "values": {"host_band_gap_eV": 0.37, "stable_charges": [0, -1], "transition_levels": [{"charges": "0/-1", "above_valence_band_eV": 0.0, "below_conduction_band_eV": 0.37, "kind": "shallow acceptor"}]}, "ground_state": {"method": "r²SCAN", "program": "our DFT code", "energy_above_hull_meV_per_atom": 0, "magnetic_order": "none"}, "notes_on_the_results": {"notes": ["VASP then ran DD-RSH-CAM on two of the defect's structures and on the perfect cell, with the atoms held. Those are the states that were stable in r²SCAN or might become so, and the hybrid hasn't tested any other charge. The valence-band top is the perfect cell's highest level, moved by r²SCAN's step from its k-point to the true top, and the gap of 0.4 eV is DD-RSH-CAM's by our DFT code. These values leave out spin–orbit coupling, which widens the ground state's gap by 0.02 eV. DD-RSH-CAM's share of exact exchange falls from 100% at short range to 4% at long range, which is the inverse of the crystal's electronic permittivity, and is half way between at 0.4 Å. Where a band edge is made of d levels whose shell isn't full, DD-RSH-CAM's gap can be far too wide: by 1 to 3 eV in the monoxides from MnO to NiO (Liu et al., 2020, J. Phys.: Condens. Matter 32, 015502). In our tests it is 0.7 eV too wide in TiO₂, whose shell is empty, and in LiCoO₂, whose cobalt has no moment, it is 6.5 eV where HSE06 gives 4.2.", "As the Fermi level rises through the gap, the defect's charge goes from 0 to −1. (0/−1) is shallow: no deeper state of its hole was found, and a hydrogen-like model with a calculated band mass of 0.22 free-electron masses binds it by under 0.01 eV. No positive state was found to be stable in the gap.", "Counting from the valence-band top, the study from r²SCAN's energies, in HSE06's gap of 0.6 eV, has (0/−1) shallow, under 0.01 eV from the valence-band top by a hydrogen-like model.", "At a charge of −1, it has 1 As at 2.43 Å and 3 Pt at 2.51 Å, where As had 1 As at 2.42 Å and 3 Pt at 2.51 Å.", "In DD-RSH-CAM some of the charge is in a band at a charge of 0, so that state is left out.", "These further numbers aren't settled. A state at a charge of 0 isn't counted, since some of the charge is in a band. If it is counted, then by DD-RSH-CAM's own states, at 0 and −1, (0/−1) lies 0.04 eV inside the valence band. The energy of so spread a hole depends on the cell. At its one k-point, the perfect crystal's highest filled level lies 0.31 eV below the valence-band top, and the hole gains up to 0.09 eV by exchange with itself.", "The remaining notes are on the crystal's structure and ground state.", "In r²SCAN, a gap as narrow as this crystal's is often half the real one, or less."]}, "run_times": {"this_property": ["Our DFT code, r²SCAN DFPT permittivity and Born charges with their ground state (12 atoms, 5×5×5 k-mesh, further k-points of its own for the field's response): 91 s on 4 vCPUs (Intel Xeon 6975P-C).", "Our DFT code, RPA@r²SCAN dielectric matrix at one q-point with its ground state (12 atoms, 4 k-points, 905 empty bands, 150 eV screening cutoff): 16 s on 16 vCPUs (AMD EPYC).", "Our DFT code, DD-RSH-CAM single point (12 atoms, 5×5×5 k-mesh): 61 s on 16 vCPUs (AMD EPYC).", "Our DFT code, DD-RSH-CAM's screened stand-in single point with band energies (12 atoms, 5×5×5 k-mesh, bands at 3 k-points): 2.3 min on 16 vCPUs (AMD EPYC).", "Our DFT code, r²SCAN single point (12 atoms, 54 k-points): 7 s on 4 vCPUs (AMD EPYC).", "Our DFT code, HSE06 single point with band energies (12 atoms, 5×5×5 k-mesh, bands at 3 k-points): 2.0 min on 16 vCPUs (AMD EPYC).", "Our DFT code, r²SCAN single point with band energies (12 atoms, 5×5×5 k-mesh, bands at 4 k-points): 7 s on 4 vCPUs (AMD EPYC).", "Our DFT code, r²SCAN DFPT Γ-point phonons, permittivity and Born charges with their ground state (12 atoms, 5×5×5 k-mesh, further k-points of its own for the field's response): 61 s on 16 vCPUs (Intel Xeon).", "pydefect, finite-size charge corrections, 8 runs: 2 s each on 4 vCPUs (AMD EPYC), summing to 16 s.", "Its runs, timed or not, include those on the perfect crystal, and the semilocal search for the defect's structures."]}}